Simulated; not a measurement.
{"formula": "BaSrAg2Bi2", "space_group": "P-3m1", "property": "optical response and colour of a metal", "method": {"name": "r²SCAN+rVV10", "program": "dft", "known_error": "In our tests on 21 metals, its reflectance near 633 nm missed the measured one by 4 percentage points in the median, but by 19 to 28 in copper, TiN and AuAl₂, and in an earlier test by 38 in VN."}, "notes": ["The spectrum is that of independent particles, without local fields or spin–orbit coupling. The free electrons' damping isn't calculated, but taken as 0.1 eV. The transitions between bands are smeared by 0.1 eV, and their lifetimes, which would smooth peaks and dips, are left out.", "A reflectance is a flat surface's at normal incidence, and the colour is that of its mirror reflection in daylight. They and ε are means over polarisations. The film is free-standing and has that mean ε, and the sunlight is AM1.5G. The sphere is far smaller than the wavelength, and a value for a range is a mean over photon energy.", "r²SCAN+rVV10 puts the filled d bands of Ag too high, so any transitions from them begin too low, in a true metal by some tenths of an eV."], "caution": "Some of these results are doubtful; see the notes after them.", "values": {"unscreened_plasma_energy_of_free_electrons_eV": null, "polarisation_of_plasmon_and_onset": "none, as they are those of the mean ε", "lowest_plasmon_eV": null, "interband_onset_eV": null, "reflectance_percent": {"450 nm": 51, "550 nm": 52, "633 nm": 51, "650 nm": 50}, "permittivity_at_633_nm": {"ε1": 20, "ε2": 22}, "interband_ε2": {"0.5 eV": 5.1, "0.75 eV": 4.9, "1 eV": 5.7, "1.25 eV": 7.3, "1.5 eV": 7.6, "2 eV": 23, "3 eV": 12, "5 eV": 6.2}, "colour_CIELAB": {"L*": 77, "a*": -1, "b*": 0, "C*": 1}, "sunlight_absorbed_by_an_opaque_piece_percent": 55, "daylight_through_a_10_nm_film_percent": 19, "width_of_hyperbolic_range_eV": 0.0, "absorption_of_a_small_sphere_in_water_um2_per_um3": {"400 to 700 nm": 13, "700 to 1350 nm": 1.9}, "mean_interband_ε2_from_800_to_2500_nm": 6.1}, "structure": {"cell": {"a": 4.919, "c": 8.874}, "sites": [["Ba", "1a", 0, 0, 0], ["Sr", "1b", 0, 0, 0.5], ["Ag", "2d", "1/3", "2/3", 0.2754], ["Bi", "2d", "1/3", "2/3", 0.7428]], "relaxed_in": "r²SCAN+rVV10", "starting_structure": "a calculated one from the Alexandria database"}, "ground_state": {"method": "r²SCAN+rVV10", "program": "dft", "energy_above_hull_meV_per_atom": 0, "magnetic_order": "none"}, "notes_on_the_results": {"notes": ["In this method it is a semimetal, whose few free carriers depend on how the Fermi level is smeared. Their plasma energy comes out about 0.3 eV (0.4 across c and 0.1 along c), which is too rough to count as a value, and the plasmon gets none either.", "Up to 8 eV, the mean ε₂ of the transitions between bands has a local peak of 24 at 2.2 eV. It is already over 1 at 0.3 eV, the lowest energy that is looked at, so no onset is given.", "At 633 nm, depending on the polarisation, it reflects 53% across c and 46% along c, a contrast of 7 points.", "The absorption of a small sphere of it in water has no strong, clear peak between 0.5 and 5 eV, but rises to 75 μm² per μm³ by 5 eV. The sphere's plasmon needs ε₁ near −3.5 and a small ε₂.", "From 3.71 eV to 4.79 eV, ε₁ is negative for one polarisation and positive for another, and that is the widest of several such stretches. But to count as hyperbolic it has to be larger in size than ε₂ in both, and no such range is 0.05 eV wide. Within that stretch it comes nearest at 4.44 eV, where ε is −2.5 + 7.2i across c and 2.5 + 5.6i along c.", "The remaining notes are on the crystal's structure and ground state.", "The ground state's bands, in r²SCAN+rVV10, touch or overlap only slightly, and that functional can close a real gap."]}, "run_times": {"this_property": ["r²SCAN+rVV10 single point with independent-particle optics (6 atoms, 375 k-points, 105 bands, k·p interpolation between the k-points): 52 s on 4 vCPUs (AMD EPYC)."]}}